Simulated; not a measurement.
{"series": "Ions by the loss of I from AlH₃₋ₙIₙ, in the gas", "what_changes": "the number of H ligands that I replaces, n", "about": "These values are gathered from the members' own records, and the series may have further members that aren't given here. A pair of members is compared in the methods that have both. The methods disagree on it if two put it in opposite orders, each by more than any stated margin, and it's otherwise too close to tell if one is within that margin. Signs are counted likewise. A percentage is null where the mean size is within the margin. Agreement between methods doesn't show that they're right.", "quantities": [{"quantity": "the threshold at 0 K of dissociative attachment, with the electron on what is lost, in eV", "methods_and_checks": ["A threshold is the least energy that an electron has to bring for the parts at rest, with no barrier or resonance calculated, and a negative one means that the step gives out energy. Single points in PySCF, in a triple-zeta basis with diffuse functions (quadruple zeta for CCSD(T)), on ωB97X-D3(BJ) structures, with a shared spin–orbit shift and, unless the value is vertical, zero-point energy. A member may never have been made. Each ion has the lowest form that any start reached. Other isomers weren't searched for, and may lie lower. Thresholds of attachment aren't checked against measurements."], "members": [{"member": "e⁻ + AlH2I → AlH2 + I⁻", "ωB97M-V": 0.69, "PBE0-D3(BJ)": 0.59, "r²SCAN-D4": 0.55, "B2GP-PLYP-D3(BJ)": 0.69, "CCSD(T)": 0.65}, {"member": "e⁻ + AlHI2 → AlHI + I⁻", "ωB97M-V": 0.53, "PBE0-D3(BJ)": 0.45, "r²SCAN-D4": 0.39, "B2GP-PLYP-D3(BJ)": 0.54, "CCSD(T)": 0.51}, {"member": "e⁻ + AlI3 → AlI2 + I⁻", "ωB97M-V": 0.38, "PBE0-D3(BJ)": 0.31, "r²SCAN-D4": 0.24, "B2GP-PLYP-D3(BJ)": 0.4, "CCSD(T)": 0.37}], "agreement": {"margin": 0.05, "all methods": {"on_each_member's_sign": {"agree": 3, "disagree": 0}, "on_each_pair's_order": {"agree": 3, "disagree": 0}}, "PBE0-D3(BJ) against ωB97M-V": {"on_each_member's_sign": {"agree": 3, "disagree": 0}, "on_each_pair's_order": {"agree": 3, "disagree": 0}, "mean_difference": -0.0833, "mean_absolute_difference_as_percent_of_the_mean_size": 15.6, "mean_absolute_difference_in_changes_between_members_as_percent_of_their_mean_size": 9.7}, "r²SCAN-D4 against ωB97M-V": {"on_each_member's_sign": {"agree": 3, "disagree": 0}, "on_each_pair's_order": {"agree": 3, "disagree": 0}, "mean_difference": -0.14, "mean_absolute_difference_as_percent_of_the_mean_size": 26.2, "mean_absolute_difference_in_changes_between_members_as_percent_of_their_mean_size": 0.0}, "B2GP-PLYP-D3(BJ) against ωB97M-V": {"on_each_member's_sign": {"agree": 3, "disagree": 0}, "on_each_pair's_order": {"agree": 3, "disagree": 0}, "mean_difference": 0.01, "mean_absolute_difference_as_percent_of_the_mean_size": 1.9, "mean_absolute_difference_in_changes_between_members_as_percent_of_their_mean_size": 6.5}, "CCSD(T) against ωB97M-V": {"on_each_member's_sign": {"agree": 3, "disagree": 0}, "on_each_pair's_order": {"agree": 3, "disagree": 0}, "mean_difference": -0.0233, "mean_absolute_difference_as_percent_of_the_mean_size": 4.4, "mean_absolute_difference_in_changes_between_members_as_percent_of_their_mean_size": 9.7}}}, {"quantity": "the threshold at 0 K of dissociative ionisation, in eV", "methods_and_checks": ["A threshold is the least energy that an electron has to bring for the parts at rest, with no barrier or resonance calculated, and a negative one means that the step gives out energy. Single points in PySCF, in a triple-zeta basis with diffuse functions (quadruple zeta for CCSD(T)), on ωB97X-D3(BJ) structures, with a shared spin–orbit shift and, unless the value is vertical, zero-point energy. A member may never have been made. Each ion has the lowest form that any start reached. Other isomers weren't searched for, and may lie lower. The check that follows covers only the members that are marked as within it. On 16 measured thresholds of dissociative ionisation (of halomethanes, three hydrides and three carbonyls), ωB97M-V is off by a mean of 0.25 eV (2.1%), which passes the limit of 3% that was set beforehand, as do its trends."], "members": [{"member": "e⁻ + AlH2I → AlH2⁺ + I + 2 e⁻", "ωB97M-V": 10.58, "PBE0-D3(BJ)": 10.78, "r²SCAN-D4": 10.83, "B2GP-PLYP-D3(BJ)": 10.66, "CCSD(T)": 10.68}, {"member": "e⁻ + AlHI2 → AlHI⁺ + I + 2 e⁻", "ωB97M-V": 10.5, "PBE0-D3(BJ)": 10.65, "r²SCAN-D4": 10.67, "B2GP-PLYP-D3(BJ)": 10.54, "CCSD(T)": 10.55}, {"member": "e⁻ + AlI3 → AlI2⁺ + I + 2 e⁻", "ωB97M-V": 10.45, "PBE0-D3(BJ)": 10.56, "r²SCAN-D4": 10.54, "B2GP-PLYP-D3(BJ)": 10.44, "CCSD(T)": 10.46}], "agreement": {"margin": 0.05, "all methods": {"on_each_member's_sign": {"agree": 3, "disagree": 0}, "on_each_pair's_order": {"agree": 2, "disagree": 0, "too_close_to_tell": 1}}, "PBE0-D3(BJ) against ωB97M-V": {"on_each_member's_sign": {"agree": 3, "disagree": 0}, "on_each_pair's_order": {"agree": 2, "disagree": 0, "too_close_to_tell": 1}, "mean_difference": 0.153, "mean_absolute_difference_as_percent_of_the_mean_size": 1.5, "mean_absolute_difference_in_changes_between_members_as_percent_of_their_mean_size": 69.2}, "r²SCAN-D4 against ωB97M-V": {"on_each_member's_sign": {"agree": 3, "disagree": 0}, "on_each_pair's_order": {"agree": 2, "disagree": 0, "too_close_to_tell": 1}, "mean_difference": 0.17, "mean_absolute_difference_as_percent_of_the_mean_size": 1.6, "mean_absolute_difference_in_changes_between_members_as_percent_of_their_mean_size": 123.1}, "B2GP-PLYP-D3(BJ) against ωB97M-V": {"on_each_member's_sign": {"agree": 3, "disagree": 0}, "on_each_pair's_order": {"agree": 2, "disagree": 0, "too_close_to_tell": 1}, "mean_difference": 0.0367, "mean_absolute_difference_as_percent_of_the_mean_size": 0.4, "mean_absolute_difference_in_changes_between_members_as_percent_of_their_mean_size": 69.2}, "CCSD(T) against ωB97M-V": {"on_each_member's_sign": {"agree": 3, "disagree": 0}, "on_each_pair's_order": {"agree": 2, "disagree": 0, "too_close_to_tell": 1}, "mean_difference": 0.0533, "mean_absolute_difference_as_percent_of_the_mean_size": 0.5, "mean_absolute_difference_in_changes_between_members_as_percent_of_their_mean_size": 69.2}}}, {"quantity": "the threshold at 0 K of dissociative attachment, with the electron on what remains, in eV", "methods_and_checks": ["A threshold is the least energy that an electron has to bring for the parts at rest, with no barrier or resonance calculated, and a negative one means that the step gives out energy. Single points in PySCF, in a triple-zeta basis with diffuse functions (quadruple zeta for CCSD(T)), on ωB97X-D3(BJ) structures, with a shared spin–orbit shift and, unless the value is vertical, zero-point energy. A member may never have been made. Each ion has the lowest form that any start reached. Other isomers weren't searched for, and may lie lower. Thresholds of attachment aren't checked against measurements."], "members": [{"member": "e⁻ + AlH2I → AlH2⁻ + I", "ωB97M-V": 2.5, "PBE0-D3(BJ)": 2.56, "r²SCAN-D4": 2.62, "B2GP-PLYP-D3(BJ)": 2.68, "CCSD(T)": 2.47}, {"member": "e⁻ + AlHI2 → AlHI⁻ + I", "ωB97M-V": 1.51, "PBE0-D3(BJ)": 1.65, "r²SCAN-D4": 1.73, "B2GP-PLYP-D3(BJ)": 1.7, "CCSD(T)": 1.54}, {"member": "e⁻ + AlI3 → AlI2⁻ + I", "ωB97M-V": 0.54, "PBE0-D3(BJ)": 0.74, "r²SCAN-D4": 0.84, "B2GP-PLYP-D3(BJ)": 0.77, "CCSD(T)": 0.65}], "agreement": {"margin": 0.05, "all methods": {"on_each_member's_sign": {"agree": 3, "disagree": 0}, "on_each_pair's_order": {"agree": 3, "disagree": 0}}, "PBE0-D3(BJ) against ωB97M-V": {"on_each_member's_sign": {"agree": 3, "disagree": 0}, "on_each_pair's_order": {"agree": 3, "disagree": 0}, "mean_difference": 0.133, "mean_absolute_difference_as_percent_of_the_mean_size": 8.8, "mean_absolute_difference_in_changes_between_members_as_percent_of_their_mean_size": 7.1}, "r²SCAN-D4 against ωB97M-V": {"on_each_member's_sign": {"agree": 3, "disagree": 0}, "on_each_pair's_order": {"agree": 3, "disagree": 0}, "mean_difference": 0.213, "mean_absolute_difference_as_percent_of_the_mean_size": 14.1, "mean_absolute_difference_in_changes_between_members_as_percent_of_their_mean_size": 9.2}, "B2GP-PLYP-D3(BJ) against ωB97M-V": {"on_each_member's_sign": {"agree": 3, "disagree": 0}, "on_each_pair's_order": {"agree": 3, "disagree": 0}, "mean_difference": 0.2, "mean_absolute_difference_as_percent_of_the_mean_size": 13.2, "mean_absolute_difference_in_changes_between_members_as_percent_of_their_mean_size": 2.6}, "CCSD(T) against ωB97M-V": {"on_each_member's_sign": {"agree": 3, "disagree": 0}, "on_each_pair's_order": {"agree": 3, "disagree": 0}, "mean_difference": 0.0367, "mean_absolute_difference_as_percent_of_the_mean_size": 3.7, "mean_absolute_difference_in_changes_between_members_as_percent_of_their_mean_size": 7.1}}}]}